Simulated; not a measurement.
{"formula": "AgBiO3", "space_group": "Cmmm", "property": "plasma frequency and Fermi velocity", "method": {"name": "r²SCAN", "program": "The DFT code and BoltzTraP2 26.3.1", "known_error": "In our tests on 28 metals, its plasma frequencies missed the measured ones by 13% in the median and were mostly too high, most of all in the magnets Fe and FeSn, at 1.7 and 2.6 times the measured."}, "notes": ["BoltzTraP2 interpolated the bands from 320 irreducible k-points. The sums over the Fermi surface are at 300 K, without spin–orbit coupling. The plasma frequency is Drude's, unscreened. All electrons are taken to have one mean free path λ, which isn't calculated. Correlations that make electrons heavier are left out.", "These are the figures of the magnetic order that is given, and can change much with that order.", "The remaining notes are on the crystal's structure and ground state.", "Without a U, r²SCAN can turn an insulating oxide or halide with moments into a metal.", "r²SCAN can give a metal moments that are too large, or that the real one lacks, and can choose the wrong order."], "caution": "The crystal's structure or ground state is in some doubt; see the notes after the results.", "structure": {"cell": {"a": 7.936, "b": 10.78, "c": 3.48}, "sites": [["Ag", "2a", 0, 0, 0], ["Ag", "2b", 0.5, 0, 0], ["Bi", "4f", 0.25, 0.25, 0.5], ["O", "4j", 0, 0.1441, 0.5], ["O", "8p", 0.1784, 0.3664, 0]], "relaxed_in": "r²SCAN", "starting_structure": "a calculated one from the Materials Project"}, "values": {"plasma_frequency_eV": 2.25, "rms_fermi_velocity_1e5_m_per_s": 3.82, "resistivity_times_mean_free_path_1e-16_ohm_m2": 38.3, "lowest_plasma_frequency_eV": 1.97, "highest_plasma_frequency_eV": 2.42, "resistivity_times_mean_free_path_along_best_axis_1e-16_ohm_m2": 33.4, "resistivity_times_mean_free_path_along_worst_axis_1e-16_ohm_m2": 48.4}, "ground_state": {"method": "r²SCAN", "program": "dft", "energy_above_hull_meV_per_atom": 67, "magnetic_order": "antiferromagnetic", "kind_of_order_is_decided_in_this_method": false}, "notes_on_the_results": {"notes": ["The plasma frequency is 2.42 eV along b, 2.35 along c and 1.97 along a, with a root mean square of 2.25. On their own k-mesh, these sums have 0.20 states per eV and atom at the Fermi level.", "The resistivity times λ is 33.4 × 10⁻¹⁶ Ω m² along c, 36.1 along b and 48.4 along a, with a harmonic mean of 38.3.", "The remaining notes are on the crystal's structure and ground state.", "Started from a learned potential's guess instead, DFT relaxes the crystal into another form, with space group Cmmm and 14.73 Å³ per atom, which is 4 meV per atom lower.", "Another structure of this formula, a measured one (COD 1509237) in space group R-3, lies 6 meV per atom below the crystal.", "The magnetic order is undecided, since the lowest states are too close to rank with confidence."]}, "run_times": {"this_property": ["r²SCAN single point with band energies, 5 runs (20 atoms, 330 k-points, spin-polarised): from 27 s (bands at 56 k-points) to 89 s (bands at 132 k-points) on 16 vCPUs, summing to 4.0 min.", "BoltzTraP2, band interpolation and Boltzmann transport, 3 runs (20 atoms, 10 bands): from 3 s (56 irreducible k-points) to 3 s (320 irreducible k-points) on 4 vCPUs (Intel Xeon), summing to 9 s.", "Together these used 64 vCPU-minutes."]}}